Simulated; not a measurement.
{"formula": "LiNb3O8", "space_group": "P2_1/c", "property": "the electronic and static permittivities, Born charges and optical vibrations at Γ", "method": {"name": "the dielectric response, starting from the crystal as relaxed in HSEsol", "program": "our DFT code", "run_in": "HSEsol", "by_quantity": ["birefringence: HSEsol, of the electrons alone, at long wavelengths; in size", "refractive index: HSEsol, of the electrons alone, at long wavelengths"], "in_general": "Perturbation theory gives the electronic permittivity and, except in most magnets, the Born charges. Where it can't take the ground state's functional, another stands in. Harmonic vibrations give the ions' part. Against measurements, r²SCAN's electronic permittivity was typically 5% off (HSE06's 2%), at worst 31% high or 66% low, and the top frequency 3%. Across 120 crystals, r²SCAN's static permittivity was typically 4% off below 20, and 21% above. Our DFT code gives the electrons' response and force constants. A repeat uses VASP. Our own scripts take slopes where runs give only forces or Berry phases, impose symmetry and sum rules, find the modes, and apply Gonze and Lee's formulas.", "caveats": ["Our DFT code calculated the response to a field and the vibrations at Γ by perturbation theory in HSEsol, for the relaxed crystal. The force constants come from a coarser k-mesh than usual, and are corrected by the change that r²SCAN shows between the two. The field's k-mesh was a little too coarse. So the response is corrected by two thirds of the change that r²SCAN shows from that mesh to a converged one, since HSE06's electronic permittivity changed by about that share in our tests.", "Those differ slightly, which adds to the error of any difference between the runs, and can by itself fail a check."]}, "structure": {"cell": {"a": 7.41, "b": 4.983, "c": 15.183, "beta": 107.48}, "sites": [["Li", "4e", 0.24, 0.2426, 0.0794], ["Nb", "4e", 0.0175, 0.7419, 0.1646], ["Nb", "4e", 0.2514, 0.7453, 0.4251], ["Nb", "4e", 0.492, 0.2337, 0.3315], ["O", "4e", 0.0003, 0.0631, 0.0989], ["O", "4e", 0.0853, 0.5846, 0.7843], ["O", "4e", 0.1482, 0.067, 0.4508], ["O", "4e", 0.2364, 0.5991, 0.1551], ["O", "4e", 0.2776, 0.0819, 0.8452], ["O", "4e", 0.3533, 0.6047, 0.5396], ["O", "4e", 0.4153, 0.0677, 0.2176], ["O", "4e", 0.4613, 0.5782, 0.899]], "relaxed_in": "HSEsol", "starting_structure": "a measured one from the Crystallography Open Database"}, "values": {"electronic_permittivity": 4.83, "static_permittivity": 33.0, "refractive_index": 2.197, "birefringence": 0.09, "lowest_optical_vibration_at_Γ_in_cm⁻¹": 61, "highest_vibration_at_Γ_without_the_longitudinal_shift_in_cm⁻¹": 938, "highest_vibration_at_Γ_with_the_longitudinal_shift_in_cm⁻¹": 946}, "notes_on_the_results": {"notes": ["Our DFT code calculated the response to a field and the vibrations at Γ by perturbation theory in HSEsol, for the relaxed crystal. The force constants come from a coarser k-mesh than usual, and are corrected by the change that r²SCAN shows between the two. The field's k-mesh was a little too coarse. So the response is corrected by two thirds of the change that r²SCAN shows from that mesh to a converged one, since HSE06's electronic permittivity changed by about that share in our tests. Uncorrected, its mean is 4.79.", "Electronic permittivity ε∞, with the ions held: 5.02 along b, and from 4.62 to 4.85 in the plane of a and c, with a mean of 4.83. Well below the gap and above the vibrations, the mean gives a refractive index of 2.197, and the birefringence is 0.090.", "Born charges in e, as means over directions, with their range over an element's sites: Li +1.34, Nb +6.30 to +7.41, O −2.81 to −2.48.", "Static permittivity, with the ions free and the cell held: 35.4 along b, and from 23.7 to 39.9 in the plane of a and c, with a mean of 33.0. Of the 28.1 that the ions add to the mean, 2.94 comes from the vibration at 83 cm⁻¹ (kinetic energy 86% Nb and 12% O) and 2.80 from that at 241 cm⁻¹ (67% O and 29% Nb). The polar vibrations' mean frequency, weighted by what each adds and taken over inverse squares, is 177 cm⁻¹.", "Optical vibrations at Γ, without the longitudinal shift, run from 61 to 938 cm⁻¹, and number 141. The lowest one's kinetic energy is 78% Nb and 21% O, and the highest one's 95% O. With the field that a long polar wave brings, the highest frequency in any direction is 946 cm⁻¹."]}, "run_times": {"this_calculation": ["Our DFT code, HSEsol DFPT Γ-point phonons with their ground state (48 atoms, 8 k-points): 94 min on 32 vCPUs (AMD EPYC).", "Our DFT code, r²SCAN DFPT Γ-point phonons with their ground state, 2 runs (48 atoms): 63 s (8 k-points) and 1.7 min (18 k-points) on 16 vCPUs (AMD EPYC).", "Our DFT code, HSEsol single point (48 atoms, 6 k-points): 3.3 min on 16 vCPUs (Intel Xeon).", "Our DFT code, HSEsol DFPT permittivity and Born charges with their ground state (48 atoms, 6 k-points): 13 min on 16 vCPUs (AMD EPYC).", "Our DFT code, r²SCAN DFPT permittivity and Born charges with their ground state (48 atoms, 6 k-points): 73 s on 16 vCPUs (AMD EPYC).", "Our DFT code, r²SCAN DFPT permittivity and Born charges with their ground state (48 atoms, 18 k-points, 18-point k-mesh for the density and further k-points of its own for the field's response): 76 s on 16 vCPUs (Intel Xeon).", "Together these used 56 vCPU-hours."]}}